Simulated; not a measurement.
{"formula": "NiRhP", "space_group": "P4/nmm", "property": "optical response and colour of a metal", "method": {"name": "r²SCAN", "program": "dft", "known_error": "In our tests on 21 metals, its reflectance near 633 nm missed the measured one by 4 percentage points in the median, but by 19 to 28 in copper, TiN and AuAl₂, and in an earlier test by 38 in VN."}, "notes": ["The spectrum is that of independent particles, without local fields or spin–orbit coupling. The free electrons' damping isn't calculated, but taken as 0.1 eV. The transitions between bands are smeared by 0.1 eV, and their lifetimes, which would smooth peaks and dips, are left out.", "A reflectance is a flat surface's at normal incidence, and the colour is that of its mirror reflection in daylight. They and ε are means over polarisations. The film is free-standing and has that mean ε, and the sunlight is AM1.5G. The sphere is far smaller than the wavelength, and a value for a range is a mean over photon energy. The dip is the lowest clear local minimum from 390 to 750 nm, and its place is only rough.", "The lowest plasmon is taken as the first energy at which ε₁ rises through zero with an ε₂ under 2, or under 5 if that zero is sharp. The strongest peak of energy loss can lie far higher. Over 8 eV ε₁ often grazes zero, so the plasmon can be many eV wide, and another zero could have counted. Its energy hasn't been tested against measurement."], "structure": {"origin_choice": 2, "cell": {"a": 3.491, "c": 5.833}, "sites": [["Ni", "2a", 0.75, 0.25, 0], ["Rh", "2c", 0.25, 0.25, 0.3682], ["P", "2c", 0.25, 0.25, 0.753]], "relaxed_in": "r²SCAN", "starting_structure": "a calculated one from the Materials Project"}, "values": {"unscreened_plasma_energy_of_free_electrons_eV": 3.19, "least_unscreened_plasma_energy_over_polarisations_eV": 3.07, "polarisation_of_plasmon_and_onset": "none, as they are those of the mean ε", "lowest_plasmon_eV": 22.15, "interband_onset_eV": null, "reflectance_percent": {"450 nm": 45, "550 nm": 53, "633 nm": 50, "650 nm": 50}, "permittivity_at_633_nm": {"ε1": 8.7, "ε2": 20}, "dip_in_reflectance": {"wavelength_nm": 440, "reflectance_percent": 45}, "interband_ε2": {"0.5 eV": 13, "0.75 eV": 15, "1 eV": 19, "1.25 eV": 24, "1.5 eV": 29, "2 eV": 21, "3 eV": 17, "5 eV": 11}, "colour_CIELAB": {"L*": 77, "a*": -3, "b*": 6, "C*": 7}, "sunlight_absorbed_by_an_opaque_piece_percent": 49, "daylight_through_a_10_nm_film_percent": 21, "width_of_hyperbolic_range_eV": 0.0, "absorption_of_a_small_sphere_in_water_um2_per_um3": {"400 to 700 nm": 12, "700 to 1350 nm": 3.3}, "mean_interband_ε2_from_800_to_2500_nm": 20}, "ground_state": {"method": "r²SCAN", "program": "dft", "energy_above_hull_meV_per_atom": 0, "magnetic_order": "none"}, "notes_on_the_results": {"notes": ["The DFT code found the electrons' ground state again for the spectrum, with its own PAW datasets, at the structure that an earlier build had relaxed. The spectrum's ε₁ includes, at each photon energy, the part from the empty bands above those that are summed, and from the atoms' cores where their datasets allow that.", "The free electrons' plasma energy is 3.19 eV (3.3 across c and 3.1 along c). The mean ε₁ first rises through zero at 0.55 eV, but with an ε₂ of 19 that is too damped to count as a plasmon. The lowest zero that is sharp, or has little loss, is the plasmon at 22.15 eV.", "Up to 8 eV, the mean ε₂ of the transitions between bands has local peaks of 30 at 1.5 eV, 20 at 3.2 eV, 11 at 5.0 eV and 7.9 at 7.2 eV. It is already over 1 at 0.3 eV, the lowest energy that is looked at, so no onset is given. A clear window, in which it stays under 1 just above the plasmon, is looked for only where the plasmon lies under 5 eV.", "At 633 nm, by axis, ε is 13 + 18i across c and −0.86 + 25i along c. Depending on the polarisation, it reflects 47% across c and 58% along c, a contrast of 11 points.", "Between 0.5 and 5 eV, a small sphere of it in water absorbs with its most prominent peak at 4.46 eV, where its cross-section for each volume is 45 μm² per μm³ and ε is −0.10 + 7.9i for the polarisation that absorbs most. The sphere's plasmon needs ε₁ near −3.5 and a small ε₂.", "From 3.24 eV to 4.48 eV, ε₁ is negative for one polarisation and positive for another, and that is the widest of several such stretches. But to count as hyperbolic it has to be larger in size than ε₂ in both, and no such range is 0.05 eV wide. Within that stretch it comes nearest at 3.44 eV, where ε is −3.0 + 15i across c and 2.3 + 12i along c.", "ε₁ only grazes zero at the plasmon of 22.15 eV, so a small change in ε₁ would remove that crossing. At energies just above the plasmon it stays under 0.02, and it turns negative again at 22.40 eV. Its widest positive stretch after that is from 23.77 eV to the spectrum's end, at 24.00 eV."]}, "run_times": {"this_property": ["r²SCAN single point with independent-particle optics (6 atoms, 810 k-points, 45 empty bands, k·p interpolation between 405 of the k-points): 32 s on 16 vCPUs (Intel Xeon)."]}}